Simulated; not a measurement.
{"formula": "CaFe3O(PO4)3", "space_group": "P2_1/m", "property": "Bader charges", "method": {"name": "r²SCAN+U (U = 2.5 eV on Fe), with Bader's analysis of the density", "program": "our DFT code", "known_error": "In our tests on over 100 crystals, our DFT code's and VASP's mean charges of an element differed by 0.01 e in the median, and by about 0.3 e at most, in perchlorates, where our DFT code's match a calculation with all the electrons."}, "notes": ["Sites are numbered by element in the order of the structure's list, and are given only where an element's atoms differ by 0.05 e or more.", "A Bader charge is not an oxidation state: in a salt it's usually smaller, and in an alloy it also counts how the atoms share the space.", "Our own script averages the atoms' charges, and gives any maximum of the density on a bond between two like atoms of a non-metal or metalloid to those atoms.", "The remaining notes are on the crystal's structure and ground state.", "In our tests on oxides, the gap in r²SCAN with a U missed measured ones by 0.5 eV on average, and was about as often too wide as too narrow.", "r²SCAN+U can choose the wrong magnetic order, or give one to a crystal that really has none."], "caution": "The crystal's structure or ground state is in some doubt; see the notes after the results.", "structure": {"cell": {"a": 7.563, "b": 6.343, "c": 10.166, "beta": 99.98}, "sites": [["Ca", "2e", 0.3407, 0.25, 0.8043], ["Fe", "2a", 0, 0, 0], ["Fe", "2e", 0.3504, 0.25, 0.2016], ["Fe", "2e", 0.7862, 0.25, 0.436], ["P", "2e", 0.217, 0.25, 0.4895], ["P", "2e", 0.6824, 0.25, 0.1124], ["P", "2e", 0.7359, 0.25, 0.7613], ["O", "2e", 0.0257, 0.25, 0.4085], ["O", "2e", 0.1236, 0.25, 0.093], ["O", "2e", 0.3502, 0.25, 0.3938], ["O", "2e", 0.4928, 0.25, 0.0306], ["O", "2e", 0.6387, 0.25, 0.2562], ["O", "2e", 0.7874, 0.25, 0.6238], ["O", "2e", 0.9132, 0.25, 0.8669], ["O", "4f", 0.211, 0.549, 0.9055], ["O", "4f", 0.2479, 0.0606, 0.5865], ["O", "4f", 0.3797, 0.5616, 0.213]], "relaxed_in": "r²SCAN+U (U = 2.5 eV on Fe)", "starting_structure": "a measured one from the Crystallography Open Database"}, "values": {"mean_charges_e": {"Ca": 1.69, "Fe": 2.01, "P": 3.89, "O": -1.49}, "charges_of_unlike_sites_e": {"O1": -1.47, "O2": -1.21, "O3": -1.5, "O4": -1.53, "O5": -1.5, "O6": -1.51, "O7": -1.51, "O8": -1.53, "O9": -1.52, "O10": -1.53}, "mean_basin_volumes_Å3": {"Ca": 12.4, "Fe": 8.1, "P": 2.8, "O": 15.0}}, "ground_state": {"method": "r²SCAN+U", "program": "our DFT code", "energy_above_hull_meV_per_atom": 0, "magnetic_order": "ferrimagnetic", "kind_of_order_is_decided_in_this_method": false}, "notes_on_the_results": {"notes": ["The remaining notes are on the crystal's structure and ground state.", "The magnetic order is undecided, since the lowest states are too close to rank with confidence."]}, "run_times": {"this_property": ["Our DFT code, r²SCAN+U single point with Bader charges (40 atoms, 96 k-points, spin-polarised): 2.3 min on 16 vCPUs (AMD EPYC)."]}}